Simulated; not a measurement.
{"material": "amorphous GeO₂", "defect": "Nb in place of Ge", "method": "These results are calculated by density functional theory, in the hybrid HSE06 unless a key names another functional. The film is modelled by 6 periodic cells, with no surface, which were chosen from 11 for a low energy and a wide gap. First the learned potential PET-MAD-S 1.6 quenched them from the melt at about 60 K/ps, with springs to keep hot anions from pairing. r²SCAN then aged each by keeping whichever of over 100 local disturbances lowered it, and r²SCAN+rVV10 relaxed it to zero stress. Plain r²SCAN then relaxed its atoms once more. Each site is a random Ge atom of a cell. The film only relaxes about the defect, and isn't melted or annealed with it, so an impurity that was there during growth may be bonded otherwise. Our plane-wave PAW DFT code relaxed each charge at fixed volume and spin, first in r²SCAN (500 eV) from distorted starts and from the neighbouring charges' structures, and then in HSE06 (450 eV) from the best of those, at the k-point (¼, ¼, ¼), with Γ too for the band edges. Spin–orbit coupling and zero-point motion are left out. Charged cells have Kumagai and Oba's correction, and vertical levels that of Gake et al., both in our own code, with the film's dielectric constants from perturbation theory in r²SCAN, at Γ in one to three of its cells.", "known_error": "In our tests, mostly on vacancies, H and main-group guests in oxides and nitrides, a site's thermodynamic level in HSE06 moved by 0.05 eV in VASP at the same structures (root mean square), by 0.2 in a cell four times as large, and by 0.2 with 60% more starts, which moved a mean of six sites by 0.1. Most hardly moved, and a few by 1 eV or more. Those starts moved HSE06's vertical levels by 0.4 eV, and formation energies in both HSE06 and r²SCAN by 0.2, apart from two sites in Si₃N₄. Where we compared them, HSE06's gaps of such cells lay from about 1.5 eV under measured ones (SiO₂ and AlN) to about 1 over (Nb₂O₅), so whether a level near an edge is in a real film's gap isn't settled.", "check_against_measurements": "In HSE06, eleven vertical levels in amorphous oxides were 0.9 eV from measured absorption, photoemission and detrapping energies (root mean square), which misses our bar of 0.6, though an absorption also has the attraction that these leave out. The error in a change was 1.2 eV, against 2.1 for predicting none. HSE06's thermodynamic levels in two silicate glasses failed against redox potentials in melts: under 80% of pairs were in order, and changes were worse than predicting none. A melt compensates each charge and these cells don't, and the errors follow the defect's charge, by about 1 eV for each unit.", "definitions": "A level is the Fermi level at which two relaxed charges are equal in energy, whatever barrier lies between them. A vertical level keeps the atoms of its first charge, and has no attraction between electron and hole. Each method's edges are its own highest filled and lowest empty levels of the same cell with nothing added. They can be tail states, and they and the film's own traps can lie on the miscoordinated atoms that a fast quench leaves. U is the level at which a charge gains an electron less that at which it loses one. It is given only at sites where every carrier is on or beside the defect, and the spin on the Nb changes in both steps with no bond between anions made or broken, so its mean needn't be the difference of the mean levels. A carrier counts as spread if under about half of it lies in a sphere of 15 atoms' volume. So small a cell can't hold a shallow, hydrogen-like state. A state with no unpaired electron is spin-restricted. Each method has its own state of each charge, which is the lowest that it found, except that one with a spread carrier has to be 0.7 eV lower to count, and one with a carrier trapped elsewhere 0.5 eV. Charges that weren't tried can be lower, as the film itself can trap further carriers. A bond is any contact within 0.45 Å of the covalent radii's sum that no third atom bridges at over 80°. Formation energies have the Fermi level at the method's own valence edge, and exchange atoms with bcc Nb and Ge. They leave out what the glass itself gained, where undoing the defect shows a gain. If the Nb held all the change, its formal valence would be the charge plus 4. An atom's spin or share is that in its Voronoi cell.", "charges_tried": ["+1", "0", "−1"], "site": "6 of 6", "place_angstrom": [6.08, 2.75, 1.65], "bonds_of_the_Ge_that_was_there_in_r2scan": "O at 1.74, O at 1.75, O at 1.75, O at 1.75 Å", "the_host_cells_atoms_by_number_of_bonds_in_r2scan": {"Ge": {"4": 36}, "O": {"2": 72}}, "structure_before_relaxing_made_from_the_r2scan_host": {"lattice_angstrom": [[12.216, -0.336, -0.375], [-0.352, 12.298, 0.174], [-0.378, 0.186, 11.481]], "positions_angstrom": {"Ge1": [4.86, 0.44, 0.19], "Ge2": [6.83, 8.52, 10.1], "Ge3": [-0.54, 3.35, 10.43], "Ge4": [0.73, 9.36, 10.86], "Ge5": [4.32, 2.21, 8.97], "Ge6": [9.07, 8.0, 1.31], "Ge7": [1.39, 0.42, 5.83], "Ge8": [5.92, 10.61, 8.27], "Ge9": [1.84, 3.31, 5.37], "Ge10": [2.24, 6.26, 4.77], "Ge11": [1.4, 2.48, 8.1], "Ge12": [11.34, 9.26, 7.46], "Ge13": [0.03, 0.58, 3.05], "Ge14": [2.13, 7.08, 8.0], "Ge15": [7.05, 9.04, 5.98], "Ge16": [1.27, 8.75, 3.51], "Ge17": [6.58, 1.39, 7.22], "Ge18": [10.29, 5.98, 3.48], "Ge19": [3.29, 4.46, 1.14], "Ge20": [4.14, 5.23, 9.86], "Ge21": [1.81, 9.72, 6.42], "Ge22": [4.03, 10.02, 10.54], "Ge23": [-0.35, 6.58, 10.3], "Ge24": [3.63, 7.49, 2.4], "Ge25": [1.88, 1.79, 1.03], "Ge26": [6.91, 4.95, 11.27], "Ge27": [7.38, 5.02, 2.96], "Ge28": [11.21, 3.07, 3.67], "Ge29": [9.01, 1.97, 5.55], "Ge30": [6.43, 7.96, 3.19], "Ge31": [9.42, 6.96, 6.29], "Ge32": [11.46, 10.01, 1.29], "Ge33": [9.22, 1.82, 8.48], "Ge34": [9.28, 11.52, 6.87], "Ge35": [8.71, 6.24, 9.04], "O36": [11.63, 1.87, 2.5], "O37": [2.03, 3.4, 1.7], "O38": [2.29, 3.55, 7.04], "O39": [2.88, 4.55, 10.86], "O40": [0.54, 10.41, 0.48], "O41": [0.18, 3.42, 8.85], "O42": [-0.02, 9.72, 9.33], "O43": [9.75, 2.62, 7.01], "O44": [10.88, 11.55, 1.84], "O45": [1.59, 0.6, 2.27], "O46": [3.52, 6.52, 8.88], "O47": [2.37, 8.69, 2.14], "O48": [0.56, 1.89, -0.12], "O49": [5.15, 1.23, 10.16], "O50": [9.58, 0.33, 5.34], "O51": [1.99, 6.26, 6.47], "O52": [7.41, 7.42, 8.84], "O53": [8.11, 7.6, -0.08], "O54": [2.33, 1.67, 4.97], "O55": [-0.35, 4.98, 11.04], "O56": [7.47, 2.04, 8.59], "O57": [10.27, 6.95, 2.03], "O58": [6.99, 3.31, 3.04], "O59": [6.51, 3.29, 11.62], "O60": [4.78, 3.91, 1.82], "O61": [9.41, 0.08, 8.22], "O62": [2.63, 1.84, 9.15], "O63": [5.15, 8.23, 2.01], "O64": [6.4, 11.95, 7.29], "O65": [4.89, 1.72, 7.39], "O66": [8.73, 5.37, 3.98], "O67": [9.08, 5.65, 7.42], "O68": [2.01, 11.43, 6.69], "O69": [8.31, 10.18, 6.35], "O70": [6.22, 6.23, 3.46], "O71": [10.04, 9.28, 0.63], "O72": [10.02, 8.15, 7.45], "O73": [4.78, 3.89, 8.95], "O74": [5.81, 9.23, 7.19], "O75": [5.75, 1.04, 1.59], "O76": [2.24, 9.49, 4.76], "O77": [9.56, 2.81, 4.15], "O78": [-0.15, 12.2, 4.83], "O79": [3.34, 1.26, 0.28], "O80": [10.88, 10.87, 7.05], "O81": [10.2, 6.75, 9.81], "O82": [3.65, 7.04, 4.11], "O83": [11.3, 4.65, 2.97], "O84": [0.3, 7.75, 11.42], "O85": [0.6, 6.76, 8.8], "O86": [2.43, 4.57, 4.33], "O87": [7.99, 8.47, 2.6], "O88": [8.1, 4.91, 10.01], "O89": [4.17, 11.19, 11.86], "O90": [10.01, 2.49, 9.87], "O91": [5.13, 8.65, 10.6], "O92": [2.62, 8.74, 7.64], "O93": [0.89, 7.09, 3.99], "O94": [7.26, 2.0, 5.72], "O95": [0.08, 3.34, 5.4], "O96": [2.45, 9.33, 10.61], "O97": [4.36, 10.87, 9.03], "O98": [10.63, 6.73, 5.05], "O99": [-0.19, 9.58, 3.14], "O100": [7.88, 5.41, 1.32], "O101": [7.87, 7.52, 5.71], "O102": [6.14, 9.1, 4.48], "O103": [7.12, 10.16, 9.5], "O104": [0.17, 9.12, 6.52], "O105": [5.48, 5.87, 10.8], "O106": [0.64, 1.18, 7.22], "O107": [3.06, 6.14, 1.46], "Nb108": [6.08, 2.75, 1.65]}}, "gap_in_hse06_ev": 5.16, "gap_in_r2scan_ev": 3.88, "levels": [{"charges": "+1/0", "above_valence_edge_in_hse06_ev": 4.35, "below_conduction_edge_in_hse06_ev": 0.8, "above_valence_edge_in_r2scan_ev": 3.28}, {"charges": "0/−1", "above_valence_edge_in_hse06_ev": 5.35, "below_conduction_edge_in_hse06_ev": -0.19, "above_valence_edge_in_r2scan_ev": 4.5, "notes_on_hse06": ["Here it lies above the conduction edge, so charge −1 is at best metastable.", "Here the spin changes on the atoms beside the Nb, and hardly on the Nb itself."]}], "vertical_levels": [{"from_charge": "0", "to_charge": "+1", "above_valence_edge_in_hse06_ev": 2.91, "below_conduction_edge_in_hse06_ev": 2.25}, {"from_charge": "−1", "to_charge": "0", "above_valence_edge_in_hse06_ev": 4.15, "below_conduction_edge_in_hse06_ev": 1.0}], "states_in_hse06": [{"charge": "+1", "unpaired_electrons": 0, "lowest_of_the_charges_tried_at_fermi_levels": "below 4.35 eV", "formation_energy_in_r2scan_ev": -5.05, "correction_included_in_hse06_ev": 0.39, "bonds_of_the_added_Nb": "O at 1.80, O at 1.82, O at 1.86, O at 1.86 Å", "unpaired_electrons_tried_in_either_method": [0], "starts": {"HSE06": 2, "r²SCAN": 9}, "largest_force_ev_per_angstrom": 0.014, "relaxed_positions_of_atoms_that_moved_over_0.15_angstrom": {"Ge1": [4.76, 0.29, 0.16], "Ge19": [3.16, 4.51, 1.06], "Ge27": [7.44, 5.17, 3.0], "O58": [6.92, 3.48, 3.15], "O59": [6.65, 3.33, 11.7], "O60": [4.65, 3.71, 1.59], "O75": [5.75, 0.83, 1.56], "O89": [4.05, 11.06, 11.81]}}, {"charge": "0", "unpaired_electrons": 1, "carriers": "on or beside the defect", "lowest_of_the_charges_tried_at_fermi_levels": "above 4.35 eV", "formation_energy_in_r2scan_ev": -1.77, "bonds_of_the_added_Nb": "O at 1.91, O at 1.92, O at 1.92, O at 1.93 Å", "atoms_with_most_spin": [{"atom": "Nb108", "spin": 0.79}], "unpaired_electrons_tried_in_either_method": [1], "starts": {"HSE06": 2, "r²SCAN": 8}, "largest_force_ev_per_angstrom": 0.041, "relaxed_positions_of_atoms_that_moved_over_0.15_angstrom": {"Ge1": [4.9, 0.3, 0.15], "Ge19": [3.26, 4.61, 1.13], "Ge22": [3.94, 9.9, 10.47], "Ge25": [2.01, 1.88, 1.01], "O48": [0.73, 1.88, -0.17], "O49": [5.13, 1.06, 10.1], "O58": [6.83, 3.44, 3.31], "O59": [6.31, 3.25, 11.62], "O60": [4.76, 4.09, 1.79], "O75": [5.95, 0.7, 1.49], "O79": [3.62, 1.48, 0.48], "O89": [3.89, 11.08, 11.78], "O96": [2.37, 9.15, 10.52], "O107": [3.0, 6.28, 1.46], "Nb108": [5.93, 2.58, 1.86]}}, {"charge": "−1", "unpaired_electrons": 2, "carriers": "on or beside the defect", "formation_energy_in_r2scan_ev": 2.73, "correction_included_in_hse06_ev": 0.19, "bonds_of_the_added_Nb": "O at 1.89, O at 1.96, O at 1.96, O at 2.00, O at 2.29 Å", "atoms_with_most_spin": [{"atom": "Nb108", "spin": 0.79}, {"atom": "Ge1", "spin": 0.53, "from_the_added_atom_angstrom": 3.0, "bonds": "O at 1.80, O at 1.81, O at 1.82, O at 2.13 Å"}, {"atom": "O89", "spin": 0.16, "from_the_added_atom_angstrom": 4.5, "bonds": "Ge at 1.72, Ge at 1.82 Å"}, {"atom": "O79", "spin": 0.16, "from_the_added_atom_angstrom": 2.3, "bonds": "Ge at 1.74, Ge at 2.13, Nb at 2.29 Å"}], "other_minima": [{"uncorrected_energy_over_this_in_hse06_ev": 0.39, "unpaired_electrons": 2, "carriers": "some away from the defect"}], "unpaired_electrons_tried_in_either_method": [0, 2], "starts": {"HSE06": 3, "r²SCAN": 15}, "largest_force_ev_per_angstrom": 0.024, "relaxed_positions_of_atoms_that_moved_over_0.15_angstrom": {"Ge1": [4.6, 0.07, 0.29], "Ge5": [4.27, 2.04, 9.17], "Ge13": [0.18, 0.71, 3.01], "Ge17": [6.54, 1.34, 7.36], "Ge19": [3.25, 4.8, 1.13], "Ge22": [4.06, 9.82, 10.49], "Ge24": [3.65, 7.7, 2.43], "Ge25": [2.08, 2.17, 1.11], "Ge26": [6.89, 4.77, 11.26], "Ge29": [8.99, 2.01, 5.71], "Ge33": [9.2, 1.73, 8.64], "O37": [1.93, 3.81, 1.71], "O39": [2.77, 4.9, 10.85], "O43": [9.7, 2.59, 7.2], "O44": [11.12, 11.66, 1.75], "O45": [1.77, 0.96, 2.33], "O46": [3.63, 6.35, 8.63], "O47": [2.42, 8.93, 2.24], "O48": [0.77, 1.98, -0.05], "O49": [5.0, 0.96, 10.29], "O54": [2.46, 1.75, 5.09], "O56": [7.46, 1.92, 8.75], "O58": [6.74, 3.4, 3.12], "O59": [6.45, 3.17, 11.69], "O60": [4.74, 4.29, 1.79], "O62": [2.54, 1.79, 9.27], "O65": [4.85, 1.63, 7.55], "O73": [4.7, 3.72, 9.14], "O75": [5.66, 0.64, 1.62], "O77": [9.57, 2.88, 4.35], "O78": [0.02, 12.28, 4.76], "O79": [3.74, 2.0, 0.64], "O89": [4.46, 10.84, 11.82], "O90": [10.06, 2.32, 10.03], "O91": [5.11, 8.4, 10.41], "O94": [7.24, 2.02, 5.9], "O97": [4.31, 10.7, 8.98], "O105": [5.55, 5.78, 10.69], "O107": [2.99, 6.48, 1.42], "Nb108": [5.68, 2.52, 1.73]}}]}